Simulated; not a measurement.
{"formula": "SrPd4CuIn2", "space_group": "R-3m", "property": "Bader charges", "method": {"name": "r²SCAN, with Bader's analysis of the density", "program": "our DFT code", "known_error": "In our tests on over 100 crystals, our DFT code's and VASP's mean charges of an element differed by 0.01 e in the median, and by about 0.3 e at most, in perchlorates, where our DFT code's match a calculation with all the electrons."}, "notes": ["Sites are numbered by element in the order of the structure's list, and are given only where an element's atoms differ by 0.05 e or more.", "A Bader charge is not an oxidation state: in a salt it's usually smaller, and in an alloy it also counts how the atoms share the space.", "Our own script averages the atoms' charges, and gives any maximum of the density on a bond between two like atoms of a non-metal or metalloid to those atoms.", "Electrons between the atoms, as in an electride, count as an atom's unless the density has a maximum there."], "structure": {"cell": {"a": 4.484, "c": 26.776}, "sites": [["Sr", "3a", 0, 0, 0], ["Pd", "6c", 0, 0, 0.1315], ["Pd", "6c", 0, 0, 0.4066], ["Cu", "3b", 0, 0, 0.5], ["In", "6c", 0, 0, 0.2349]], "relaxed_in": "r²SCAN", "starting_structure": "a calculated one from the Alexandria database"}, "values": {"mean_charges_e": {"Sr": 1.39, "Pd": -0.65, "Cu": 0.2, "In": 0.51}, "charges_of_unlike_sites_e": {"Pd1": -0.47, "Pd2": -0.84}, "mean_basin_volumes_Å3": {"Sr": 19.9, "Pd": 21.5, "Cu": 12.1, "In": 18.7}}, "ground_state": {"method": "r²SCAN", "program": "our DFT code", "energy_above_hull_meV_per_atom": 75, "magnetic_order": "none"}, "run_times": {"this_property": ["Our DFT code, r²SCAN single point with Bader charges (8 atoms, 722 k-points): 32 s on 4 vCPUs (AMD EPYC)."]}}